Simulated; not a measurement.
{"formula": "Cu6TaVTe8", "space_group": "P-4m2", "property": "spin–orbit splittings at the band edges", "method": {"name": "r²SCAN with spin–orbit coupling", "program": "dft", "known_error": "In our tests on 11 semiconductors with no atom heavier than tellurium, r²SCAN's split-off energies were typically 5% under the measured ones (in Carrier and Wei, arXiv:cond-mat/0403409), while its gaps are usually too narrow, and its spin splittings have had only one test against measurement (Sakano et al., arXiv:1205.3005)."}, "notes": ["The bands, and so the gap, were made self-consistent with spin–orbit coupling, with no atom moved.", "The remaining notes are on the crystal's structure and ground state.", "r²SCAN+rVV10 puts Cu's and Ag's filled d levels too high, so such a compound's gap is typically 0.6 to 1.1 eV too narrow, and can close."], "structure": {"cell": {"a": 8.306, "c": 5.872}, "sites": [["Cu", "1a", 0, 0, 0], ["Cu", "1b", 0.5, 0.5, 0], ["Cu", "4i", 0.2504, 0.2504, 0.5], ["Ta", "1c", 0.5, 0.5, 0.5], ["V", "1d", 0, 0, 0.5], ["Te", "4j", 0.2516, 0, 0.2486], ["Te", "4k", 0.239, 0.5, 0.2387]], "relaxed_in": "r²SCAN+rVV10", "starting_structure": "a guess, made by putting other elements into another crystal's structure, and relaxing or resizing it with learned potentials"}, "values": {"r²SCAN_gap_without_the_coupling_eV": 0.83, "r²SCAN_gap_with_the_coupling_eV": 0.75, "valence_top_at": "Z", "conduction_bottom_at": "M", "valence_spin_splitting_meV": 0, "conduction_spin_splitting_meV": 0, "conduction_spin_splitting_coefficient_α_eV_Å": "under 0.05"}, "ground_state": {"method": "r²SCAN+rVV10", "program": "dft", "energy_above_hull_meV_per_atom": 0, "magnetic_order": "none"}, "notes_on_the_results": {"notes": ["Without the coupling, the valence edge at Z has three levels within 3.6 meV. With it, the second pair of levels there lies 2.4 meV lower than the first, and the third 265 meV lower. The closest fit to one threefold level has a split-off energy of 264 meV. That doesn't count as a value, since without the coupling another level lies 590 meV lower, and the coupling here may be strong enough to mingle the two.", "Without the coupling, the conduction edge isn't a threefold level that lies clear of the other bands, so it gets no split-off energy.", "Spins at the valence edge: the band's two branches lie within 1 meV of each other. At Z the level is fourfold, or nearly, so no one linear coefficient describes it. In the directions that were tried, a step of 0.004 Å⁻¹ parts the two levels nearest the gap as an α of up to 0.13 eV Å would, which doesn't count.", "Spins at the conduction edge: the band's two branches lie within 1 meV of each other. Near M they have no splitting that is linear in k, or one with a coefficient under 0.05 eV Å. The fit gives about 0.008, which is too small to be resolved here."]}, "run_times": {"this_property": ["r²SCAN single point, 2 runs (16 atoms): 16 s (24 k-points) and 47 s (175 k-points) on 4 vCPUs (AMD EPYC).", "r²SCAN single point with band energies (16 atoms, 54 k-points, bands at 61 k-points): 24 s on 16 vCPUs (AMD EPYC).", "r²SCAN single point with band energies (16 atoms, 54 k-points, bands at 26 k-points): 50 s on 4 vCPUs (AMD EPYC).", "r²SCAN+SOC single point with band energies (16 atoms, 54 k-points, with a search for the band edges over many further k-points): 2.4 min on 16 vCPUs (AMD EPYC).", "Together these used 52 vCPU-minutes."]}}